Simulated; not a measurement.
{"what": "The least recoil energy that knocks F off a surface, as in sputtering and in the ion step of plasma atomic layer etching", "surface": "bare Al(100), then modified (added F: 4 in the cell, or 3.1 per nm²)", "kick": "It's given to the F atom, along the outward normal.", "series": "Other records change the material, its ending, the modifier, its coverage, the kicked atoms or the angle.", "method": "Born–Oppenheimer molecular dynamics in plane-wave PAW DFT, with r²SCAN in VASP, a cutoff of 400 eV and no dipole correction. It has a shifted 2×2 mesh, Gaussian smearing of 0.2 eV, whose free energy it follows, and the PAW files Al and F.", "search": "The kicked atoms are given one common velocity, and the rest start still, at 0 K. Velocity Verlet moves them on VASP's forces, with no thermostat and a time step that keeps each move under about 0.1 Å. As bonds stretch, the electrons are solved again from spin-polarised starts, and a lower state is taken. A trial near the threshold then goes back to about where that state became the lower. The energy that it still gains is added to the outward motion of the kicked atoms and their ligands. A trial ends once the leading atom has turned back, or has come clear, with whatever it carries, by 2.5 Å more than the covalent radii's sum and at least 4 Å, or by 0.8 Å less once it's over the whole slab and pulled by under 0.2 eV/Å. One that does neither in 1.6 ps or 700 steps, or that nears the slab's next image, counts as not leaving. One that is clear counts as leaving if it has energy to spare. That is its kinetic energy along the normal, less the binding that remains and the numerical drift of the total energy, of which a hot molecule, or one with atoms that weren't kicked, is charged only its rise's share. The binding comes from the slab and the fragment calculated apart, each neutral and as it stands. Kicks are tried until one that takes it off and one that doesn't lie within 6%. That assumes that a stronger kick never does less, which can fail where the atom runs into others or can take them with it. Where that seemed likely, a weaker kick was tried too.", "limits": "This is one site and one direction, and counts only the first flight. What leaves is taken to be neutral, and the electrons stay in their lowest state that was found. Their total spin is free to change, which a real flight may be too quick for, and would then cost more. There are no vibrations, which would spread the threshold, and no spin–orbit coupling, which would lower it for a heavy open-shell atom. It isn't the ion energy at which sputtering begins, since an ion passes on only part of its energy, and that has to be turned outwards.", "check_against_measurements": "Three thresholds in r²SCAN were checked against electron-beam damage. A threshold's largest part is the energy to free an atom, which was checked by 24 elements' cohesive energies, without zero-point or spin–orbit terms. In r²SCAN those are a mean of 0.36 eV (6%) off, and the differences between elements 0.51 eV (25%), of which 94% have the right sign. The three thresholds meet the marks that were set beforehand, but those differences miss theirs, of 20%, so a comparison between elemental solids is rough. Its bonds to other elements weren't checked.", "slab": "Al₈₀F₄, over 127 Å². The slab was cut from the bulk crystal, with 5 atomic layers. The lowest 2 are held at the bulk's places. The modified layer is the lowest, in r²SCAN+rVV10 in our DFT code, of those that learned potentials proposed after 7,675 trial structures. A plasma leaves a layer that is less ordered, and often thicker. Its lattice is r²SCAN+rVV10's, from our DFT code. Its free atoms were relaxed in r²SCAN in VASP, to a largest force of 0.03 eV/Å.", "threshold_in_r²SCAN": {"eV": 8.03, "between_eV": [7.765, 8.192], "found": "where the spare energy vanishes, by interpolation", "the_F_leaves_just_above_it_as": "F", "ratio_to_the_frozen_removal_energy": 1.14}, "the_kicked_atoms": {"about": "In r²SCAN, before the kick. Bonds are judged by distance, up to 1.25 times the covalent radii's sum, but none is counted between a compound's cations, and only one for an H on a non-metal. Bader's charges scatter by about 0.1 e between like atoms.", "kicked_mass_Da": 19.0, "depth_of_the_F_under_the_highest_atom_Å": 0.0, "bonds_to_the_rest_Å": {"F–Al": [1.63]}, "Bader_charges_e": {"the_kicked_F": -0.83, "mean_of_the_atoms_that_hold_it": {"Al": 2.52}}}, "frozen_removal_energy": {"about": "The energy to take the kicked atoms far away with every atom frozen, theirs and the slab's, as single points on the r²SCAN structure. The slab and the free atoms are each neutral, and each the lowest that a few starting spins led to. The other methods start from r²SCAN's electronic states, and only rVV10 has long-range dispersion. Nothing relaxes, so it's more than a desorption energy.", "eV": {"r²SCAN": 7.02, "r²SCAN+rVV10": 7.03, "PBEsol": 7.24, "RPBE": 6.73}, "the_methods": "agree that it costs energy", "spread_eV": 0.5, "spread_%_of_r²SCAN's": 7.2, "moments_in_r²SCAN_μB": {"free F": 1, "the slab that is left": 0.92}, "note": "The slab that is left has 0.9 μB in PBEsol and 0.9 μB in RPBE."}, "trials_in_r²SCAN": [{"kick_eV": 7.765, "outcome": "F comes clear, but would fall back", "after_fs": 66, "steps_calculated": 38, "highest_rise_Å": 3.0, "kinetic_energy_along_the_normal_eV": 0.74, "binding_that_remains_eV": 1.04, "spare_eV": -0.35, "gained_by_changes_of_spin_state_eV": 0.01, "drift_of_the_total_energy_%_of_the_kick": 0.7}, {"kick_eV": 8.192, "outcome": "F leaves", "after_fs": 68, "steps_calculated": 40, "highest_rise_Å": 3.37, "kinetic_energy_along_the_normal_eV": 1.18, "binding_that_remains_eV": 0.97, "spare_eV": 0.21, "gained_by_changes_of_spin_state_eV": 0.04, "drift_of_the_total_energy_%_of_the_kick": 0.0}, {"kick_eV": 10.12, "outcome": "F leaves", "after_fs": 41, "steps_calculated": 35, "highest_rise_Å": 2.95, "kinetic_energy_along_the_normal_eV": 3.58, "binding_that_remains_eV": 1.06, "spare_eV": 2.46, "gained_by_changes_of_spin_state_eV": 0.03, "drift_of_the_total_energy_%_of_the_kick": 0.7}], "the_slowest_flight_that_left": {"about": "In r²SCAN, after the kick of 8.192 eV. The rise, the kinetic energy and the pull are along the normal, for the centre of mass of the kicked atoms with any ligands that hung on them, less any that have broken away. Their moment is that within the PAW spheres, which hold only part of it.", "columns": ["fs", "rise_Å", "kinetic_energy_eV", "the_cell's_potential_energy_eV", "pull_back_eV_per_Å", "moment_μB"], "rows": [[6.17, 0.53, 6.28, 1.87, 4.66, 0.0], [13.57, 1.06, 4.04, 3.83, 3.8, 0.0], [21.19, 1.51, 2.69, 4.96, 2.53, 0.0], [32.42, 2.04, 1.85, 5.81, 1.11, 0.34], [45.57, 2.57, 1.44, 6.34, 0.5, 0.41], [57.59, 3.01, 1.28, 6.44, 0.39, 0.45]], "hardest_pull_eV_per_Å": 4.67, "at_a_rise_of_Å": 0.45, "as_F_comes_clear": {"angle_from_the_normal_deg": 5, "kinetic_energy_of_its_sideways_motion_eV": 0.01, "kinetic_energy_of_the_slab_eV": 0.55, "largest_move_of_an_atom_of_the_slab_Å": 0.62}}, "least_energy_of_a_particle_that_could_give_the_kick": {"about": "By the kinematics of one elastic head-on collision, from the r²SCAN threshold. They hold only for one direct hit from behind the atom, as by an electron that has crossed a thin foil, and aren't thresholds for a plasma's ions.", "an_ion_eV": {"He": 14.0, "Ne": 8.04, "Ar": 9.19, "Kr": 13.3, "Xe": 18.2}, "an_electron_keV": 65.4}, "tests_of_the_method": {"The frozen removal energy in r²SCAN on a Γ-centred 3×3 mesh": {"eV": 7.01, "difference_eV": 0.0, "difference_%": 0.0}}, "structure": {"about": "In Å, with atoms counted from 0.", "cell": [[11.281, 0.0, 0.0], [0.0, 11.281, 0.0], [0.0, 0.0, 25.9]], "symbols": ["Al", "Al", "Al", "Al", "Al", "Al", "Al", "Al", "Al", "Al", "Al", "Al", "Al", "Al", "Al", "Al", "Al", "Al", "Al", "Al", "Al", "Al", "Al", "Al", "Al", "Al", "Al", "Al", "Al", "Al", "Al", "Al", "Al", "Al", "Al", "Al", "Al", "Al", "Al", "Al", "Al", "Al", "Al", "Al", "Al", "Al", "Al", "Al", "Al", "Al", "Al", "Al", "Al", "Al", "Al", "Al", "Al", "Al", "Al", "Al", "Al", "Al", "Al", "Al", "Al", "Al", "Al", "Al", "Al", "Al", "Al", "Al", "Al", "Al", "Al", "Al", "Al", "Al", "Al", "Al", "F", "F", "F", "F"], "positions": [[1.41, 1.41, 2.0], [1.41, 4.23, 2.0], [1.41, 7.051, 2.0], [1.41, 9.871, 2.0], [4.23, 1.41, 2.0], [4.23, 4.23, 2.0], [4.23, 7.051, 2.0], [4.23, 9.871, 2.0], [7.051, 1.41, 2.0], [7.051, 4.23, 2.0], [7.051, 7.051, 2.0], [7.051, 9.871, 2.0], [9.871, 1.41, 2.0], [9.871, 4.23, 2.0], [9.871, 7.051, 2.0], [9.871, 9.871, 2.0], [2.82, 2.82, 3.994], [2.82, 5.64, 3.994], [2.82, 8.461, 3.994], [2.82, 0.0, 3.994], [5.64, 2.82, 3.994], [5.64, 5.64, 3.994], [5.64, 8.461, 3.994], [5.64, 0.0, 3.994], [8.461, 2.82, 3.994], [8.461, 5.64, 3.994], [8.461, 8.461, 3.994], [8.461, 0.0, 3.994], [0.0, 2.82, 3.994], [0.0, 5.64, 3.994], [0.0, 8.461, 3.994], [0.0, 0.0, 3.994], [4.235, 4.24, 6.086], [4.238, 7.047, 6.087], [4.235, 9.855, 6.087], [4.215, 1.409, 6.061], [7.051, 4.227, 6.095], [7.05, 7.044, 6.098], [7.051, 9.861, 6.078], [7.051, 1.397, 6.04], [9.866, 4.24, 6.086], [9.862, 7.047, 6.088], [9.866, 9.855, 6.087], [9.886, 1.409, 6.061], [1.41, 4.229, 6.08], [1.41, 7.057, 6.044], [1.41, 9.874, 6.081], [1.41, 1.393, 6.068], [5.659, 5.645, 8.208], [5.653, 8.439, 8.186], [5.625, 0.01, 8.098], [5.618, 2.79, 8.096], [8.442, 5.645, 8.208], [8.447, 8.438, 8.186], [8.477, 0.01, 8.098], [8.483, 2.79, 8.096], [0.014, 5.647, 8.113], [0.012, 8.463, 8.132], [0.014, -0.002, 8.138], [0.017, 2.798, 8.122], [2.806, 5.647, 8.114], [2.807, 8.463, 8.132], [2.806, -0.002, 8.139], [2.803, 2.798, 8.122], [7.053, 6.475, 12.385], [7.05, 9.981, 10.081], [7.051, 1.402, 10.149], [7.05, 4.076, 10.106], [9.849, 7.051, 10.19], [9.874, 9.892, 10.152], [9.882, 1.411, 10.176], [9.935, 4.207, 10.096], [1.409, 7.048, 10.207], [1.41, 9.883, 10.187], [1.41, 1.403, 10.187], [1.41, 4.215, 10.174], [4.252, 7.051, 10.19], [4.227, 9.892, 10.152], [4.219, 1.411, 10.177], [4.166, 4.207, 10.097], [8.483, 7.078, 11.659], [7.051, 4.832, 11.855], [5.626, 7.081, 11.655], [7.051, 6.648, 14.008]], "held_atoms": [0, 1, 2, 3, 4, 5, 6, 7, 8, 9, 10, 11, 12, 13, 14, 15, 16, 17, 18, 19, 20, 21, 22, 23, 24, 25, 26, 27, 28, 29, 30, 31], "kicked_atoms": [83], "direction_of_the_kick": [0, 0, 1], "moves_of_over_0.2_Å_by_the_end_of_the_trial_at_8.192_eV": {"Al 64": [0.0, -0.05, 0.62], "Al 67": [0.0, 0.15, 0.27], "F 80": [-0.1, -0.01, 0.47], "F 82": [0.09, -0.02, 0.47], "F 83": [0.0, -0.16, 3.37]}}, "run_times": ["r²SCAN relaxation in VASP (84 atoms): 1,782 s on 32 vCPUs (AMD EPYC).", "single point in VASP (r²SCAN), 7 runs (83 to 84 atoms): 286 to 2,504 s each on 32 vCPUs (AMD EPYC, Intel Xeon).", "single points of a free atom or molecule in VASP, in several spin states (r²SCAN) (1 atoms): 45 s on 16 vCPUs (AMD EPYC).", "a leg of a r²SCAN trajectory in VASP, 5 runs (84 atoms): 3,544 to 7,108 s each on 32 vCPUs (AMD EPYC).", "single points in VASP (r²SCAN, r²SCAN+rVV10, PBEsol, RPBE), 2 runs (83 to 84 atoms): 525 to 1,884 s each on 32 vCPUs (AMD EPYC, Intel Xeon).", "single points of a free atom or molecule in VASP, in several spin states (r²SCAN, r²SCAN+rVV10, PBEsol, RPBE) (1 atoms): 59 s on 16 vCPUs (AMD EPYC).", "r²SCAN single point in VASP, with Bader's charges by critic2 (84 atoms): 259 s on 32 vCPUs (AMD EPYC)."]}